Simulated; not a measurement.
{"property": "core-level binding energies and their shifts (XPS)", "surface": "amorphous InGaZnO₄ with 6.9 OH per nm²", "species": "SiCl4 (silicon tetrachloride), after a reaction on the surface. It is split into Cl3Si (bonded to the surface's O) and Cl (bonded to the surface's Ga). Within the adsorbate 1 Si–Cl bond opened. Within the slab 1 Ga–O, 2 Zn–O and 1 In–O bonds opened and 3 Ga–O and 1 Zn–O bonds formed.", "structure_from": "r²SCAN+rVV10 in our DFT code relaxed it, after a search with a learned potential. That search was for the whole adsorbate and met this product on the way, so other products may lie lower, and the barrier to it wasn't calculated. In that functional it lies at -2.56 eV from the clean slab and the free adsorbate.", "series": ["Core levels of the products of the adsorption of the chlorosilanes on amorphous InGaZnO₄ with 6.9 OH per nm², changing the number of Cl", "Core levels of the products of the adsorption of the methylchlorosilanes on amorphous InGaZnO₄ with 6.9 OH per nm², changing the number of Cl", "Core levels of the products of the adsorption of the compounds SiX4 on amorphous InGaZnO₄ with 6.9 OH per nm², changing the ligands", "Core levels of the products of the adsorption of the compounds MCl4 on amorphous InGaZnO₄ with 6.9 OH per nm², changing the central atom M", "Core levels of the products of the adsorption of SiCl4 on hydroxylated amorphous oxides, changing the oxide"], "slab": "The slab was cut from a glass that the learned potential PET-MAD-S 1.6 quenched from the melt, and that r²SCAN+rVV10 relaxed to zero stress. Its lower part is held, and carries three split water molecules. That potential placed the water, and annealed the slab, and r²SCAN+rVV10 then chose among several forms. Here its cell has 55 O, 12 Zn, 12 In, 12 Ga, 14 H, Si and 4 Cl in all, on 1.16 nm², which makes 0.86 of the added species per nm². This is one patch of 1.2 nm² of one glass, whose sites differ from each other and from other patches'. The clean face is metastable, as a rearranged form of a slab of 105 atoms lies about 0.4 eV lower in r²SCAN+rVV10.", "definition": "A binding energy is the energy that takes one electron out of that atom's core shell, with the other electrons relaxed and the nuclei held, as in the main line of an X-ray photoelectron spectrum (XPS). It counts from the clean face's vacuum level, with the substrate's own lines held where they are on the clean face, as spectra are aligned in practice. A measured spectrum counts from the sample's Fermi level, and so lies several eV lower, so it's the distances between the lines here, the substrate's included, that compare with one. A shift is this line less the other, so that a positive one is a higher binding energy. Its initial-state part is the change in the depth of the shell's Kohn–Sham level without a hole, and its final-state part is the rest, which is negative where the hole is better screened. Satellites, multiplets and vibrations are left out.", "method": "Plane-wave PAW DFT in VASP 6.6.1, in r²SCAN, HSE06 and PBEsol, all on that one structure, with a cutoff of 450 eV, real-space projectors, Gaussian smearing of 0.05 eV, the Γ point, and the Coulomb kernel cut off across the vacuum. The PAW files are O, Zn, In_d, Ga_d, H, Si_GW and Cl_GW. Each energy is the difference of two self-consistent total energies, with and without the hole (ΔSCF). The hole is spherical and has no spin, and the rest of the core is frozen. The runs have no spin. The electron leaves the slab. Our own classical correction turns the thin slab, with a hole in every cell, into a thick solid with one hole. It treats the hole as a charge in a layered dielectric (after Komsa and Pasquarello, Phys. Rev. Lett. 110, 095505, 2013), whose permittivity is the slab's own answer to a field in r²SCAN. With a hole the bands' fillings are held, with few or no empty bands, so VASP's warnings of too few bands and of their order are expected. The energy is minimised until a step gains under 3 meV, or for at most 16 steps (twice, if those still gain over 30), in PBEsol from the ground state's orbitals, and then in each other functional from the last one's. That aims at the state which grows out of the ground state, though where the hole pulls an empty level down, electrons can drift into it. Charges are Bader's, from critic2, and count the hole's own. They're only a rough guide to a shift, since a hole makes its atom's basin swell, and the border between two atoms of one element moves easily. So a species' gain of Bader electrons overstates what the hole draws from the slab, most of all where its atom is bonded to the surface. A bond here is a distance within about 0.4 Å of the sum of two covalent radii.", "scale": "The calculation gives only differences, so each functional is made to match one measured line of each element, which no shift depends on: Si 2p3/2 at 107.1 eV in SiH4 gas (our estimate from the 107.3 eV that Ozaki et al., 2016 give for Si 2p, which we take for the doublet's centre); Cl 2p3/2 at 207.39 eV in HCl gas (as given by Beach, 1985); O 1s at 539.9 eV in H2O gas (as given by Ozaki et al., 2016); Ga 2p3/2 at 1116.4 eV from the Fermi level in gallium (as given by the X-Ray Data Booklet), with HSE06 made to match r²SCAN on GaMe3 gas instead; Zn 2p3/2 at 1021.8 eV from the Fermi level in zinc (as given by the X-Ray Data Booklet), with HSE06 made to match r²SCAN on ZnMe2 gas instead; In 3d5/2 at 443.9 eV from the Fermi level in indium (as given by the X-Ray Data Booklet), with HSE06 made to match r²SCAN on InMe3 gas instead. ", "known_errors": "Our lab check was on OH, water and small molecules on oxides, half of them on TiO₂. r²SCAN missed 14 measured shifts between two lines of one element in one sample by 0.30 eV on average, or 11% of their mean size (HSE06 by 0.31 eV and PBEsol by 0.29 eV), and by 1.1 at most, and had the right sign in 14 of the 14 of 0.2 eV or more. It missed 4 distances between lines of unlike elements by 0.34 eV on average, or 0.16% (HSE06 by 0.26 eV and PBEsol by 0.53 eV), and by 0.5 at most. That met our own marks. It had no case like this one, with such a species on this sort of substrate, so these values' errors may be larger. The scale of Ga, Zn and In is set in a metallic crystal, and carries over to other materials less well. On such scales r²SCAN's binding energies of gases were off from measurements by -0.1 to +0.1 eV for Sn, -1.2 to -0.3 eV for Ti, -1.1 to -0.3 eV for Cr, +0.3 to +0.4 eV for Fe and +0.2 to +0.9 eV for Co (at most 0.3%), and no other element was tested. A distance between such a line and another element's has that error too, and shifts between like compounds should be surer. On the molecules by which we chose the PAW files, r²SCAN's shifts differed on average from those of all-electron PySCF, whose whole core relaxes, by 0.18 eV for Si (7%; 6 molecules; 0.11 eV in the final-state part alone), 0.09 eV for Cl (3%; 7 molecules; 0.03 eV in the final-state part alone), 0.03 eV for O (2%; 8 molecules; 0.05 eV in the final-state part alone), 0.04 eV for Ga (2%; 4 molecules; 0.29 eV in the final-state part alone), 0.14 eV for Zn (6%; 3 molecules; 0.29 eV in the final-state part alone) and 0.04 eV for In (2%; 3 molecules; 0.08 eV in the final-state part alone). In tests on a few insulators and semiconductors, a line moved by 0.03 eV on average and 0.16 at most with the holes twice as far apart, at the same coverage (21 holes, in PBEsol); by 0.03 eV on average and 0.10 at most with a thicker slab (9 holes, in PBEsol); by 0.01 eV on average and 0.08 at most with a finer k-mesh (15 holes, in PBEsol); by 0.03 eV on average and 0.13 at most with a cutoff of 600 eV and exact projectors (9 holes, in r²SCAN). Between our thin slabs of one compound, the distance of the substrate's own lines from each other varies by up to about 0.4 eV (0.7 in SrTiO₃). No shift of a surface species from a free molecule was checked against measurements, and such a one also has the error of the face's vacuum level. The lines are for this coverage, and include the field of the species in the other cells. In three PBEsol tests outside metals, a quarter of the coverage moved a line by 0.14 to 0.37 eV, or 14 to 27% of the species' change to the vacuum level. A line also depends on its structure: bonds 0.02 Å shorter moved one molecule's Hf 4f by 0.22 eV.", "not_calculated": "The lines of 6 further sorts of atom in or beside the species.", "substrate": {"about": "Its own lines are of a hole on one atom near the clean slab's middle, which is only 5 Å under its outermost atoms, moved by their initial-state shifts to the mean of that element's atoms there.", "binding_energy_eV": {"In 3d5/2": {"r²SCAN": 448.97, "HSE06": 449.05, "PBEsol": 448.82}, "Ga 2p3/2": {"r²SCAN": 1121.72, "HSE06": 1121.84, "PBEsol": 1121.49}, "Zn 2p3/2": {"r²SCAN": 1025.85, "HSE06": 1025.97, "PBEsol": 1025.75}, "O 1s": {"r²SCAN": 534.55, "HSE06": 534.54, "PBEsol": 534.64}}, "standard_deviation_of_those_atoms'_levels_in_r²SCAN_eV": {"In": 0.35, "Ga": 0.36, "Zn": 0.21, "O": 0.43}, "electronic_permittivity_in_the_slab's_middle_in_r²SCAN": 4.0, "change_of_the_vacuum_level_from_the_clean_face's_in_r²SCAN_eV": 0.13}, "lines": [{"line": "Si 2p3/2", "atom": "Si1", "which_is": "Si in Cl3Si, bonded to 3 Cl, and to O of the surface", "atoms_like_it_with_itself": 1, "bond_lengths_ang": {"Cl": [2.03, 2.06, 2.06], "surface O": [1.58]}, "height_over_the_clean_face's_outermost_heavy_atom_ang": 0.6, "binding_energy_eV": {"r²SCAN": 108.35, "HSE06": 108.46, "PBEsol": 108.05}, "shifts": [{"from": "free SiCl4's Si bonded to 4 Cl", "eV": {"r²SCAN": -1.85, "HSE06": -1.82, "PBEsol": -1.94}, "initial-state_part_in_r²SCAN_eV": -0.9, "final-state_part_in_r²SCAN_eV": -0.95}], "in_r²SCAN": {"bader_charge_without_and_with_the_hole_e": [2.98, 2.64], "species'_gain_of_bader_electrons_with_the_hole": 0.31, "correction_for_the_hole's_images_already_included_eV": 2.99}}, {"line": "Cl 2p3/2", "atom": "Cl2", "which_is": "Cl, bonded to Ga of the surface", "atoms_like_it_with_itself": 1, "bond_lengths_ang": {"surface Ga": [2.32]}, "hydrogen_bonds": ["accepted from O, 2.59 Å from the H", "accepted from O, 2.23 Å from the H"], "height_over_the_clean_face's_outermost_heavy_atom_ang": -0.7, "binding_energy_eV": {"r²SCAN": 203.04, "HSE06": 203.04, "PBEsol": 203.06}, "shifts": [{"from": "free SiCl4's Cl bonded to Si", "eV": {"r²SCAN": -3.67, "HSE06": -3.68, "PBEsol": -3.64}, "initial-state_part_in_r²SCAN_eV": -2.12, "final-state_part_in_r²SCAN_eV": -1.55}], "in_r²SCAN": {"bader_charge_without_and_with_the_hole_e": [-0.69, 0.03], "species'_gain_of_bader_electrons_with_the_hole": 0.24, "correction_for_the_hole's_images_already_included_eV": 2.73}}, {"line": "Cl 2p3/2", "atom": "Cl3", "which_is": "Cl in Cl3Si, bonded to Si", "atoms_like_it_with_itself": 3, "bond_lengths_ang": {"Si": [2.06]}, "height_over_the_clean_face's_outermost_heavy_atom_ang": 1.2, "binding_energy_eV": {"r²SCAN": 205.23, "HSE06": 205.27, "PBEsol": 205.12}, "shifts": [{"from": "free SiCl4's Cl bonded to Si", "eV": {"r²SCAN": -1.48, "HSE06": -1.45, "PBEsol": -1.57}, "initial-state_part_in_r²SCAN_eV": -0.32, "final-state_part_in_r²SCAN_eV": -1.16}], "in_r²SCAN": {"bader_charge_without_and_with_the_hole_e": [-0.74, 0.01], "species'_gain_of_bader_electrons_with_the_hole": 0.15, "range_of_the_like_atoms'_initial-state_shifts_from_this_one_eV": [-0.13, 0.08], "correction_for_the_hole's_images_already_included_eV": 3.03}}, {"line": "O 1s", "atom": "O4", "which_is": "surface O bonded to Ga, and to Si of the species", "atoms_like_it_with_itself": 1, "bond_lengths_ang": {"Ga": [1.9], "species Si": [1.58]}, "height_over_the_clean_face's_outermost_heavy_atom_ang": -1.0, "binding_energy_eV": {"r²SCAN": 536.3, "HSE06": 536.3, "PBEsol": 536.27}, "shifts": [{"from": "the substrate's own line", "eV": {"r²SCAN": 1.75, "HSE06": 1.77, "PBEsol": 1.62}, "initial-state_part_in_r²SCAN_eV": 0.85, "final-state_part_in_r²SCAN_eV": 0.9}], "in_r²SCAN": {"bader_charge_without_and_with_the_hole_e": [-1.5, -0.87], "correction_for_the_hole's_images_already_included_eV": 2.82}}, {"line": "Ga 2p3/2", "atom": "Ga5", "which_is": "surface Ga bonded to 4 O, and to Cl of the species", "atoms_like_it_with_itself": 1, "bond_lengths_ang": {"O": [1.87, 1.88, 1.97, 1.98], "species Cl": [2.32]}, "height_over_the_clean_face's_outermost_heavy_atom_ang": -2.0, "binding_energy_eV": {"r²SCAN": 1121.97, "HSE06": 1122.11, "PBEsol": 1121.76}, "shifts": [{"from": "the substrate's own line", "eV": {"r²SCAN": 0.25, "HSE06": 0.26, "PBEsol": 0.27}, "initial-state_part_in_r²SCAN_eV": 0.0, "final-state_part_in_r²SCAN_eV": 0.25}], "in_r²SCAN": {"bader_charge_without_and_with_the_hole_e": [1.88, 2.25], "correction_for_the_hole's_images_already_included_eV": 2.63}}, {"line": "Zn 2p3/2", "atom": "Zn6", "which_is": "surface Zn bonded to 4 O", "atoms_like_it_with_itself": 1, "bond_lengths_ang": {"O": [1.9, 1.93, 1.97, 2.23]}, "height_over_the_clean_face's_outermost_heavy_atom_ang": -1.9, "binding_energy_eV": {"r²SCAN": 1026.14, "HSE06": 1026.27, "PBEsol": 1026.01}, "shifts": [{"from": "the substrate's own line", "eV": {"r²SCAN": 0.3, "HSE06": 0.29, "PBEsol": 0.26}, "initial-state_part_in_r²SCAN_eV": 0.09, "final-state_part_in_r²SCAN_eV": 0.21}], "in_r²SCAN": {"bader_charge_without_and_with_the_hole_e": [1.31, 1.91], "correction_for_the_hole's_images_already_included_eV": 2.65}}, {"line": "In 3d5/2", "atom": "In7", "which_is": "surface In bonded to 5 O", "atoms_like_it_with_itself": 1, "bond_lengths_ang": {"O": [2.06, 2.07, 2.08, 2.2, 2.43]}, "height_over_the_clean_face's_outermost_heavy_atom_ang": -4.2, "binding_energy_eV": {"r²SCAN": 449.18, "HSE06": 449.27, "PBEsol": 449.0}, "shifts": [{"from": "the substrate's own line", "eV": {"r²SCAN": 0.21, "HSE06": 0.22, "PBEsol": 0.18}, "initial-state_part_in_r²SCAN_eV": 0.2, "final-state_part_in_r²SCAN_eV": 0.01}], "in_r²SCAN": {"bader_charge_without_and_with_the_hole_e": [1.88, 2.3], "correction_for_the_hole's_images_already_included_eV": 2.51}}], "agreement_of_the_functionals": {"shifts_whose_sign_they_agree_on": 7, "shifts_whose_sign_they_disagree_on": 0, "their_mean_span": "0.07 eV, or 5% of the shifts' mean size"}, "clean_face's_top_atoms'_binding_energies_in_r²SCAN_eV": ["O bonded to H, Ga and In, 2.7 Å deep: 535.99", "O bonded to H, Ga and In, 0.3 Å deep: 537.20", "Ga bonded to 4 O, 2.0 Å deep: 1121.90", "Ga bonded to 4 O, 2.5 Å deep: 1122.23", "Zn bonded to 4 O, 1.8 Å deep: 1026.25", "In bonded to 5 O, 1.4 Å deep: 449.67", "O bonded to H and Ga, 0.0 Å deep: 536.09", "O bonded to H and Ga, 0.4 Å deep: 536.46", "O bonded to H and 2 Zn, 1.8 Å deep: 536.45", "O bonded to H, In and Zn, 0.5 Å deep: 535.83", "Ga bonded to 5 O, 1.8 Å deep: 1122.26"], "structure": {"about": "In Å, with z along the outward normal. The atoms with lines are numbered, and the rest of the species and the slab's nearest atoms follow.", "cell_ang": [[10.829, 0.0, 0.0], [0.318, 10.751, 0.0], [0.0, 0.0, 24.0]], "atoms": ["Si1 0.00 0.00 0.00", "Cl2 -3.83 -3.23 -1.26", "Cl3 1.83 -0.71 0.63", "O4 -0.05 0.13 -1.57", "Ga5 -2.16 -4.12 -2.60", "Zn6 0.46 -2.24 -2.44", "In7 1.69 -0.39 -4.75", "Cl -0.21 1.82 0.95", "Cl -1.44 -1.23 0.73", "O -1.29 -2.55 -3.12", "O -3.29 -4.76 -3.96", "Ga -0.87 1.22 -2.90", "O 2.06 -1.26 -2.91", "O -0.93 -5.44 -3.39", "O 0.80 -3.31 -0.82", "O -1.62 -5.22 -1.04", "O 3.48 -0.33 -5.80", "O -0.15 0.56 -4.67", "O 1.08 -2.32 -5.62", "O 1.62 -3.91 -3.35", "H -5.59 -1.90 -1.62", "O 2.94 1.39 -3.67", "H -2.27 -5.25 -0.33", "H 0.07 -3.44 -0.21", "H -6.02 -4.56 -1.59", "H -2.30 -8.30 -0.85", "O 1.06 -0.21 -7.38", "H 2.40 1.91 -0.21", "Zn 1.26 -4.91 -1.78", "Ga -2.03 -5.79 -4.95", "O -2.47 0.35 -3.15", "Ga -0.80 -6.73 -2.07", "O 0.33 2.62 -3.22"]}, "run_times": ["the ground state of a slab in VASP, in PBEsol and then r²SCAN and then HSE06, with its answer to a field (110 atoms): 1,502 s on 16 vCPUs (AMD EPYC).", "a core hole of a slab in VASP, in PBEsol and then r²SCAN and then HSE06, 7 runs (110 atoms): 754 to 1,216 s each on 16 vCPUs (AMD EPYC, Intel Xeon)."]}